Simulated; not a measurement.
{"reaction": "Hf(OMe)3(OiPr) → Hf(OMe)2(OiPr) + OMe", "what": "Loss of OMe from isopropoxotrimethoxohafnium as a radical, in the gas", "ligands": {"OMe": "methoxo", "OiPr": "isopropoxo"}, "about": "Each species is calculated as one uncharged molecule in vacuum, in its lowest form found, whatever its form in a real solid, liquid or vapour. Molecules are chosen to fill series, and some have never been made.", "series": ["Loss of OMe from M(OMe)3(OiPr) as a radical, in the gas", "Loss of X from Hf(OiPr)X3 as a radical, in the gas", "Loss of OMe from Hf(OMe)3Z as a radical, in the gas"], "method": {"program": "The DFT code, in Gaussian basis sets, with all electrons and scalar relativity (X2C).", "structures": "Shapes, conformers and spins were searched with the learned potential OrbMol-v2. The lowest few of each spin were then relaxed in PBE0-D3(BJ), which also gave the harmonic vibrations. That used x2c-TZVPPall on C and H, and the energies' basis on other atoms.", "energies": "Single points on those structures, each with a search for lower electronic states, in x2c-TZVPPall (quadruple zeta from K on) with added diffuse functions, and with no counterpoise correction. Open shells are unrestricted, and so is a singlet where that lowers it. Each species has the spin that is lowest in ωB97M-V, which is the main method. ωB97M(2) is a double hybrid. Its second-order term can fail badly for a partly filled d shell, above all in the first row.", "CCSD(T)": "On restricted Hartree–Fock orbitals, in x2c-TZVPPall, plus MP2's change on going to x2c-QZVPPall with added diffuse functions. Hf to Hg instead have cc-pwCVTZ-PP and cc-pwCVQZ-PP, with core potentials. The valence is correlated, with any shells just under it, and the rest is frozen. It isn't extrapolated to a complete basis.", "thermal_terms": "An ideal gas at 1 bar, of rigid rotors with PBE0-D3(BJ)'s unscaled harmonic vibrations. The entropy of modes under about 100 cm⁻¹ is damped by Grimme's formula. Only one conformer counts, so entropies and free energies of floppy molecules are rough. All the methods share these terms, and the spin–orbit shift.", "charges_and_bond_orders": "Intrinsic charges and spin populations come from the DFT code's own form of intrinsic atomic orbitals, and bond orders are Wiberg–Mayer indices in similar orbitals.", "spin_orbit_coupling": "Its shift is that of self-consistent two-component PBE0, in a triple-zeta basis with spin–orbit core potentials on heavy atoms. A light degenerate radical has its first-order lowering instead, and a free F, Cl or Br atom has its hydride's shift plus that lowering (an atom's from the DFT code's built-in PBE atom)."}, "check_against_measurements": "This reaction counts as unchecked, as the check had too few cases like it. On 30 measured transition metals' bond enthalpies (nearly all to F, Cl or methyl, and none of them to Zr or Hf), ωB97M-V is off by a mean of 18 kJ/mol (4.8%), and passes the marks that were set beforehand.", "check_of_the_search": "Of 139 random reactions that were searched again, with 2.5 times the effort and other random starts, 0 of 263 species and 2 of 32 saddles came out over 4 kJ/mol lower. The largest fall in a barrier was 41 kJ/mol (13%). The reaction enthalpies moved by a mean of 0.1 kJ/mol (0.04%). That leaves out 1 whose repeat hadn't ended.", "products_less_reactants": {"enthalpy_at_298_K_kJ_per_mol": {"ωB97M-V": 483.3, "PBE0-D3(BJ)": 462.8, "r²SCAN-D4": 459.3, "ωB97M(2)": 485.2, "CCSD(T)": 496.2}, "agreement": "The 5 values agree on its sign. They span 37 kJ/mol, or 8% of ωB97M-V's.", "its_parts_kJ_per_mol": {"ωB97M-V electronic energy": 496.7, "spin–orbit shift": -0.8, "PBE0-D3(BJ) zero-point energy": -13.1, "heating to 298 K": 0.5}, "PBE0-D3(BJ)_entropy_at_298_K_J_per_mol_K": 181, "ωB97M-V_Gibbs_energy_at_1_bar_kJ_per_mol": {"298 K": 429, "500 K": 389, "700 K": 349}, "D3(BJ)_dispersion's_part_of_PBE0's_value_kJ_per_mol": 8.3}, "the_broken_bond_in_PBE0-D3(BJ)": {"ligand": "OMe", "distances_Å": {"Hf–O": 1.916}, "bond_order": 0.96, "relaxed_force_constant_N_per_m": 406, "ligand's_intrinsic_charge_e": -0.39, "ligand's_Bader_charge_e": -0.67, "electronic_energy_to_part_the_unrelaxed_fragments_kJ_per_mol": 504, "their_relaxation_afterwards_kJ_per_mol": {"the rest": -23, "the ligand": -4}}, "ceilings_on_the_rate": {"method": "A rough ceiling, as no path was searched: the equilibrium constant, times the rate at which the two products would rejoin if every collision of hard spheres 5 Å across did so, and at most kT/h. A barrier to rejoining, a change of spin or the need to line up makes the real rate lower, perhaps by powers of ten. It's the forward rate alone, in the high-pressure limit, so a small molecule at a reactor's pressure can be far slower, and a surface far faster. The rates aren't checked against measurements, and an error of 10 kJ/mol changes one 8-fold at 300 °C. The methods share their entropies, whose error can be tenfold too, and isn't in the spread.", "200 °C": {"log10_of_the_rate_per_s": {"ωB97M-V": -33.7, "PBE0-D3(BJ)": -31.4, "r²SCAN-D4": -31.1, "ωB97M(2)": -33.9, "CCSD(T)": -35.1}, "spread_across_methods_in_powers_of_ten": 4.1, "in_ωB97M-V": {"set_by": "the products' parting", "ΔH_kJ_per_mol": 482, "log10_of_the_prefactor_of_exp(−ΔH/RT)_per_s": 19.5}}, "300 °C": {"log10_of_the_rate_per_s": {"ωB97M-V": -24.3, "PBE0-D3(BJ)": -22.4, "r²SCAN-D4": -22.1, "ωB97M(2)": -24.5, "CCSD(T)": -25.5}, "spread_across_methods_in_powers_of_ten": 3.4, "in_ωB97M-V": {"set_by": "the products' parting", "ΔH_kJ_per_mol": 481, "log10_of_the_prefactor_of_exp(−ΔH/RT)_per_s": 19.5}}, "400 °C": {"log10_of_the_rate_per_s": {"ωB97M-V": -17.7, "PBE0-D3(BJ)": -16.1, "r²SCAN-D4": -15.8, "ωB97M(2)": -17.8, "CCSD(T)": -18.7}, "spread_across_methods_in_powers_of_ten": 2.9, "in_ωB97M-V": {"set_by": "the products' parting", "ΔH_kJ_per_mol": 480, "log10_of_the_prefactor_of_exp(−ΔH/RT)_per_s": 19.5}}}, "species": [{"species": "Hf(OMe)3(OiPr)", "name": "isopropoxotrimethoxohafnium", "formula": "C6H16HfO4", "spin": "singlet", "starts_relaxed": {"by the learned potential": 40, "by DFT, until clearly higher": 3}, "in_PBE0-D3(BJ)": {"bonds_to_the_centre": [{"ligand": "OMe", "count": 3, "distances_Å": {"Hf–O": 1.916}, "bond_order": 0.96, "relaxed_force_constant_N_per_m": 406, "ligand's_intrinsic_charge_e": -0.39}, {"ligand": "OiPr", "count": 1, "distances_Å": {"Hf–O": 1.916}, "bond_order": 0.97, "relaxed_force_constant_N_per_m": 389, "ligand's_intrinsic_charge_e": -0.38}], "angles_degrees": {"O–Hf–O": [109, 110]}, "centre's_charge_e": {"intrinsic": 1.57, "Bader": 2.69}, "dipole_moment_D": 0.22, "highest_filled_level_eV": -7.45, "orbital_gap_eV": 7.18, "zero_point_energy_kJ_per_mol": 581.5, "entropy_at_298_K_J_per_mol_K": 598, "strongest_harmonic_infrared_bands_[cm⁻¹,km/mol]": [[488, 212], [1215, 596], [1230, 1374], [3000, 399], [3066, 243]], "atoms_Å": "Hf 0.000 0.000 0.000; C 0.312 -1.607 -2.865; O 0.169 -0.942 -1.660; H -0.608 -1.547 -3.456; H 0.541 -2.666 -2.701; H 1.125 -1.172 -3.457; C -0.077 -2.147 2.504; O -0.055 -1.250 1.451; H -0.063 -3.179 2.138; H -0.979 -2.014 3.110; H 0.793 -2.006 3.154; C -2.756 1.812 -0.026; O -1.610 1.038 -0.006; H -3.418 1.552 0.807; H -2.510 2.877 0.055; H -3.312 1.664 -0.959; C 1.928 3.451 0.756; C 2.512 2.062 0.579; C 3.216 1.578 1.833; O 1.504 1.165 0.224; H 1.203 3.452 1.574; H 2.711 4.177 0.988; H 1.419 3.770 -0.154; H 3.242 2.092 -0.241; H 4.039 2.244 2.100; H 3.618 0.575 1.682; H 2.514 1.544 2.669"}}, {"species": "Hf(OMe)2(OiPr)", "name": "isopropoxodimethoxohafnium", "formula": "C5H13HfO3", "spin": "doublet", "⟨S²⟩_in_ωB97M-V": 0.751, "starts_relaxed": {"by the learned potential": 32, "by DFT, until clearly higher": 2}, "in_PBE0-D3(BJ)": {"bonds_to_the_centre": [{"ligand": "OMe", "count": 2, "distances_Å": {"Hf–O": 1.91}, "bond_order": 1.0, "relaxed_force_constant_N_per_m": 410, "ligand's_intrinsic_charge_e": -0.38}, {"ligand": "OiPr", "count": 1, "distances_Å": {"Hf–O": 1.908}, "bond_order": 1.02, "relaxed_force_constant_N_per_m": 408, "ligand's_intrinsic_charge_e": -0.37}], "angles_degrees": {"O–Hf–O": [120]}, "centre's_charge_e": {"intrinsic": 1.14, "Bader": 2.07}, "centre's_intrinsic_spin_population": 1.04, "dipole_moment_D": 0.2, "highest_filled_level_eV": -4.44, "orbital_gap_eV": 3.16, "zero_point_energy_kJ_per_mol": 472.9, "entropy_at_298_K_J_per_mol_K": 545, "strongest_harmonic_infrared_bands_[cm⁻¹,km/mol]": [[1059, 120], [1211, 609], [1223, 699], [3009, 273], [3077, 136]], "atoms_Å": "Hf 0.000 0.000 0.000; C 2.211 2.408 0.423; O 1.281 1.393 0.253; H 2.498 2.836 -0.543; H 1.802 3.211 1.045; H 3.114 2.026 0.908; C 0.459 -2.331 -2.284; O 0.289 -1.346 -1.324; H 1.237 -3.037 -1.977; H -0.469 -2.892 -2.437; H 0.755 -1.892 -3.242; C -3.924 -0.547 0.943; C -2.787 0.015 1.776; C -3.062 1.435 2.233; O -1.596 -0.028 1.045; H -4.853 -0.563 1.516; H -3.696 -1.565 0.623; H -4.076 0.068 0.053; H -2.655 -0.619 2.662; H -3.198 2.088 1.367; H -3.965 1.479 2.845; H -2.226 1.815 2.822"}}, {"species": "OMe", "name": "methoxyl radical", "formula": "CH3O", "smiles": "C[O]", "spin": "doublet", "⟨S²⟩_in_ωB97M-V": 0.754}], "run_times": ["search over shapes, conformers and spins, with the learned potential OrbMol-v2, 3 runs (5 to 27 atoms): 16 to 207 s each on 4 vCPUs (AMD EPYC).", "PBE0-D3(BJ) relaxations and vibrations, in the DFT code (27 atoms): 578 s on 16 vCPUs (AMD EPYC).", "single points in four functionals, with PBE0's charges and bond orders, in the DFT code (27 atoms): 175 s on 16 vCPUs (AMD EPYC).", "PBE0-D3(BJ) relaxations and vibrations, in the DFT code (22 atoms): 1,100 s on 8 vCPUs (AMD EPYC).", "single points in four functionals, with PBE0's charges and bond orders, in the DFT code (22 atoms): 415 s on 8 vCPUs (AMD EPYC).", "PBE0-D3(BJ) relaxations and vibrations, in the DFT code (5 atoms): 26 s on 4 vCPUs (AMD EPYC).", "single points in four functionals, with PBE0's charges and bond orders, in the DFT code (5 atoms): 17 s on 4 vCPUs (AMD EPYC).", "PBE0 single points without and with spin–orbit coupling, in the DFT code, 2 runs (22 to 27 atoms): 24 to 118 s each on 8 vCPUs (AMD EPYC).", "CCSD(T) in a triple-zeta basis, and MP2 in a quadruple-zeta one, in the DFT code, 2 runs (22 to 27 atoms): 38 to 79 s each on one H100.", "PBE0 single points without and with spin–orbit coupling, in the DFT code (5 atoms): 7 s on 4 vCPUs (AMD EPYC).", "CCSD(T) in a triple-zeta basis, and MP2 in a quadruple-zeta one, in the DFT code (5 atoms): 16 s on 4 vCPUs (AMD EPYC).", "PBE0-D3(BJ) single points of the two unrelaxed fragments, in the DFT code (22 atoms): 35 s on 8 vCPUs (AMD EPYC)."]}